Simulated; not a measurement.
{"property": "capture of carriers at a defect's level", "host": "germanium", "formula": "Ge", "space_group": "Fd-3m", "defect": "a vacancy of Ge next to an interstitial F", "symbol": "v_Ge–F_i", "level": "(0/-1)", "series": ["Capture at the levels of v_Ge–F_i in germanium", "Capture at the (0/-1) level of v_Ge in germanium, alone and with a neighbouring defect", "Capture at the (0/-1) level of F_i in germanium, alone and with a neighbouring defect"], "method": "Every value is calculated by DFT, and not measured, in our plane-wave PAW DFT code. Each is under its method's name: the screened hybrid HSE06; DD-r²SCAN, which is r²SCAN with a share of 1/ε∞ = 0.065 of unscreened exact exchange; the middle-range hybrid HISS; or plain r²SCAN, whose gap is too narrow. The cell has 216 sites, on the measured lattice (at 298 K, doi:10.1107/S0021889875010965), with a shifted 2×2×2 k-mesh and smooth cutoffs centred on 510 eV (HSE06 and HISS) and 570 eV (DD-r²SCAN and r²SCAN). The defect's runs and the band edges take large frozen cores for Ge. Each charge's start came from a search of many sites, shapes and spins in r²SCAN and HSE06, on an earlier build. HSE06 relaxed those starts. To find two states that a downhill path joins, one charge's structure is then given the other charge and relaxed. Each method relaxed both states at those spins, and followed each along the line through the minima, with closed shells kept unpolarised. Lower electronic states were searched for at both minima's structures, and not at the other points. The points take a looser SCF tolerance than the default, which moved a test's energy by under 0.2 meV. Where the carrier leaves its orbital on the defect, the difference of the two curves is extended as a straight line. Levels have Kumagai and Oba's correction (Phys. Rev. B 89, 195205), and count from that method's own band edges. Cross-sections follow Alkauskas, Yan and Van de Walle (Phys. Rev. B 90, 075202), on each method's anharmonic curves. All take HSE06's electron–phonon coupling with the bands within 26 meV of the edge, uncorrected for the cell's charge, and a point charge's Sommerfeld factor at HSE06's harmonic mean mass. That analysis is by our own code. There is no spin–orbit coupling, dispersion term, vibrational entropy or narrowing of the gap by vibrations.", "lab_check": {"result": "This kind missed most of the marks that were set before it was compared with measurements. Only its levels passed. The figures are HSE06's, mostly for Si, Ge and GaN, and no gate oxide or silicon nitride was checked.", "levels": "Passed in HSE06 and DD-r²SCAN, and missed in the other two. 55 of 57 were found, and missed by 0.13 eV on average (10% of the gap), and by up to 0.67. DD-r²SCAN's missed by 0.13, HISS's by 0.18 and r²SCAN's by 0.28. Differences within a host missed by 0.14 eV, which is 90% of their mean size, though those over 0.2 eV had the right sign in 93% of pairs. The only three in oxides (Ga₂O₃ and ZnO) were all about 0.4 eV too shallow (34 to 71% of their depth). HSE06's gaps of GaN and AlN are 8% too narrow, and the other hybrids' 5 to 16% too wide. Oxides' gaps may be further off.", "relaxation_energies": "Missed. 20 were too large by 0.17 eV on average (53% of the measured mean), as an offset and not a factor, and the other hybrids' were larger still. In GaN about 0.07 eV of that comes from how the measured ones are defined. Changes within a host were good to 28%, and those over 0.1 eV had the right sign in 96% of pairs. Ten phonon energies were 37% too low, largely as they leave out the ions beyond the cell.", "light": "Missed. All 16 energies were too low, by 0.45 eV on average (17%; DD-r²SCAN's missed by 12% and HISS's by 11%) and by up to 1.3 in ZnO, though changes over 0.2 eV within a host all had the right sign. Ten widths in GaN were within 11% on average, but their order was unreliable.", "cross_sections": "Missed badly. 30 of 44 got a value. The 16 that release under three times their relaxation energy were off by a median factor of 10, and by up to 10⁵. The other 14 were off by a median factor of about 6,000, and by up to 10¹⁰ or more, nearly all too low, as were all 7 at attractive centres.", "barriers": "Missed. The cross-sections' own had a value for only 11, which missed by 0.02 eV on average, or as much as their size. Of the 16 classical barriers on the curves, 8 were under 0.1 eV, and the rest were 0.12 to 2.3 eV. So a high barrier or a small cross-section here doesn't show that the real capture is slow."}, "known_error": "A random sample, of 69 levels of 25 defects, was repeated in HSE06 in a cell about twice as large, at one k-point. In gaps over 2 eV the levels moved by 0.3% of the gap on average, the relaxation energies by 1.5% of their mean and the barriers by 5% of theirs. In narrower gaps those were 1.3%, 7% and 27%, the last mostly in a few cases. Cross-sections typically moved under twofold, but at worst by over 10⁵ (in Ge). By the later, fuller set of those repeats, about one in nine distances between the minima, and one in seven Huang–Rhys factors, moved by 10% or more. Searching 26 crossings in all coordinates changed their barriers by about 20% of their mean, and lowered 5 by over 0.1 eV. In a small cell, VASP's HSE06 repeated 172 sums of the two relaxation energies to 0.3% of their mean in the wider gaps, and to 0.5% in the narrower. In one more it ended in another electronic state, and was 55% higher. A barrier that rests on an extended curve is rough. Searching 61 defects again, with three times the random moves, found a lower state at 7 of their 183 stable charges (4%).", "definitions": "Q is the mass-weighted distance along the straight line from the higher charge's minimum (x = 0) to the lower's (x = 1). A charge's relaxation energy is its energy at the other's structure above its own minimum. Its phonon energy is from the cell's curvature along Q about that minimum, and its Huang–Rhys factor counts the phonons in its relaxation. A barrier on the curves is the least classical energy at which the two states meet, with the carrier at its band's edge. Tunnelling or a crossing off the line can make a real activation energy far lower, and a repulsive centre's field adds to it. Marcus's is (released − λ)²/4λ, for the mean relaxation energy λ, where the two are within twofold. A capture is inverted if it releases more than the final charge's relaxation energy. Light's energies are vertical ones, between the level and that band's edge. They're given where they lie in the gap and both charges keep the carrier on the defect, and don't show that it glows. A width is at half height, for a Gaussian. It takes one vibration along the line for all those in the cell, and so is narrower than they would give wherever soft and stiff ones both take part. A cross-section is for direct capture by many phonons alone, into one final structure, and is the coefficient over √(3kT/m), with the density-of-states mass. It leaves out capture through excited or hydrogen-like states, other vibrations, Auger capture and light, so a real one can be far larger. The carrier is taken to be in its band, though many oxides trap holes by themselves. A host's atom between the sites, with an empty site beside it, has sometimes just swung aside by about 1 Å, with its bonds whole. A small v is a vacancy.", "notes_with_values_in_HSE06_unless_they_name_another_method": ["Some of these results are doubtful; see the notes after them."], "band_gap_eV": {"HSE06": 0.79, "DD-r²SCAN": 0.71, "HISS": 1.06, "r²SCAN": 0.45}, "level_above_valence_band_eV": {"HSE06": 0.31, "DD-r²SCAN": 0.25, "HISS": 0.44, "r²SCAN": 0.17}, "distance_between_the_minima_u½Å": {"HSE06": 3.69, "DD-r²SCAN": 2.72, "HISS": 3.39, "r²SCAN": 2.15}, "longest_move_of_an_atom_Å": {"HSE06": 0.17, "DD-r²SCAN": 0.12, "HISS": 0.16, "r²SCAN": 0.1}, "states": [{"charge": 0, "net_spin_μB": 1, "structure_in_HSE06": "One F lies between the sites, with 1 Ge at 1.79 Å. A 4-fold site of Ge is empty, 1.08 Å from the F.", "relaxation_energy_eV": {"HSE06": 0.1, "DD-r²SCAN": 0.07, "HISS": 0.12, "r²SCAN": 0.04}, "phonon_energy_meV": {"HSE06": 9, "DD-r²SCAN": 9, "HISS": 10, "r²SCAN": 9}, "Huang_Rhys_factor": {"HSE06": 12.0, "DD-r²SCAN": 7.1, "HISS": 13.0, "r²SCAN": 4.3}}, {"charge": -1, "net_spin_μB": 2, "structure_in_HSE06": "One F lies between the sites, with 1 Ge at 1.78 Å. A 4-fold site of Ge is empty, 1.13 Å from the F.", "relaxation_energy_eV": {"HSE06": 0.12, "DD-r²SCAN": 0.09, "HISS": 0.14, "r²SCAN": 0.05}, "phonon_energy_meV": {"HSE06": 9, "DD-r²SCAN": 10, "HISS": 10, "r²SCAN": 10}, "Huang_Rhys_factor": {"HSE06": 14.0, "DD-r²SCAN": 8.8, "HISS": 14.0, "r²SCAN": 5.3}}], "electron_capture": {"reaction": "v_Ge–F_i(0) + e⁻ → v_Ge–F_i(-1)", "centre": "neutral", "energy_released_eV": {"HSE06": 0.48, "DD-r²SCAN": 0.45, "HISS": 0.62, "r²SCAN": 0.28}, "barrier_rests_on_an_extended_curve_in": "HSE06, DD-r²SCAN and r²SCAN", "barrier_on_the_curves_eV": {"HSE06": 0.31, "DD-r²SCAN": 0.33, "HISS": 0.49, "r²SCAN": 0.17}, "Marcus's_barrier_eV": {"HSE06": 0.3, "DD-r²SCAN": 0.46, "HISS": 0.46, "r²SCAN": 0.31}, "emitted_light_eV": {"HSE06": 0.36, "DD-r²SCAN": 0.36, "HISS": 0.48, "r²SCAN": 0.23}, "its_width_at_0_K_eV": {"HSE06": 0.08, "DD-r²SCAN": 0.07, "HISS": 0.09, "r²SCAN": 0.06}, "absorbed_light_that_frees_the_carrier_eV": {"HSE06": 0.58, "DD-r²SCAN": 0.52, "HISS": 0.74, "r²SCAN": 0.32}, "doubts_on_the_cross_section": "In HSE06 the capture releases over three times its relaxation energy, where one vibration gives far too little, and other routes usually take over.", "direct_multiphonon_cross_section_at_300_K_cm²": {"HSE06": 5e-19, "DD-r²SCAN": 1.9e-19, "HISS": 1.8e-21, "r²SCAN": 3.6e-17}, "its_range_among_the_hybrids_in_decades": 2.4, "in_HSE06": {"coupling_eV_per_u½Å": 0.0068, "coupling_taken_at": "v_Ge–F_i(-1)", "Sommerfeld_factor_at_300_K": 1.0, "coefficient_at_300_K_cm³_per_s": 1.3e-11, "cross_section_cm²": {"150 K": 3.4e-22, "450 K": 1e-17}, "its_activation_energy_near_300_K_eV": 0.23}}, "hole_capture": {"reaction": "v_Ge–F_i(-1) + h⁺ → v_Ge–F_i(0)", "centre": "attractive", "energy_released_eV": {"HSE06": 0.31, "DD-r²SCAN": 0.25, "HISS": 0.44, "r²SCAN": 0.17}, "barrier_rests_on_an_extended_curve_in": "HSE06, DD-r²SCAN and HISS", "barrier_on_the_curves_eV": {"HSE06": 0.19, "DD-r²SCAN": 0.22, "HISS": 0.32, "r²SCAN": "not found, as the level stops moving"}, "Marcus's_barrier_eV": {"HSE06": 0.09, "DD-r²SCAN": 0.1, "HISS": 0.19, "r²SCAN": 0.09}, "emitted_light_eV": {"HSE06": 0.21, "DD-r²SCAN": 0.19, "HISS": 0.32, "r²SCAN": 0.13}, "its_width_at_0_K_eV": {"HSE06": 0.05, "DD-r²SCAN": 0.05, "HISS": 0.07, "r²SCAN": 0.03}, "absorbed_light_that_frees_the_carrier_eV": {"HSE06": 0.43, "DD-r²SCAN": 0.34, "HISS": 0.58, "r²SCAN": 0.22}, "doubts_on_the_cross_section": "In HSE06 the capture releases over three times its relaxation energy, where one vibration gives far too little, and other routes usually take over. An attractive centre often captures much faster through its hydrogen-like states.", "direct_multiphonon_cross_section_at_300_K_cm²": {"HSE06": 6.3e-16, "DD-r²SCAN": 2.3e-16, "HISS": 7.8e-18}, "its_range_among_the_hybrids_in_decades": 1.9, "in_HSE06": {"coupling_eV_per_u½Å": 0.013, "coupling_taken_at": "v_Ge–F_i(0)", "Sommerfeld_factor_at_300_K": 3.2, "coefficient_at_300_K_cm³_per_s": 1.2e-08, "cross_section_cm²": {"150 K": 1.1e-17, "450 K": 3.1e-15}, "its_activation_energy_near_300_K_eV": 0.12}}, "agreement_between_methods": {"the_level_lies": {"in the gap's lower half": "HSE06, DD-r²SCAN, HISS and r²SCAN"}, "the_lower_barrier_on_the_curves_is": {"the hole's": "HSE06, DD-r²SCAN and HISS"}, "the_electron's_capture_is": {"inverted": "HSE06, DD-r²SCAN, HISS and r²SCAN"}, "the_hole's_capture_is": {"inverted": "HSE06, DD-r²SCAN, HISS and r²SCAN"}, "range_of_λ_among_the_hybrids_as_percent_of_its_mean": 50}, "atoms_in_HSE06": {"orbital_that_takes_the_carrier": "By Löwdin's projections at x = 0.5 and one k-point, which can make like atoms differ, it has 22% on Ge3 (mostly p) and 12% on Ge2 (mostly p), and 19% on the half of the atoms that is furthest from the defect.", "bonds_and_near_distances_that_change_most_Å_from_0_to_-1": ["Ge2–Ge3 3.074 → 3.279", "Ge3–Ge4 3.732 → 3.534", "Ge2–Ge4 3.731 → 3.536", "Ge2–Ge5 2.582 → 2.521", "Ge3–Ge6 2.582 → 2.521", "Ge7–Ge5 2.526 → 2.482", "Ge6–Ge8 2.526 → 2.482", "Ge7–Ge9 2.493 → 2.468", "Ge8–Ge10 2.493 → 2.468"], "shortest_distances_between_a_vacancy's_neighbours_Å": ["Ge–Ge 3.07 → 3.28 (4.00 in the perfect crystal)", "Ge–Ge 3.73 → 3.53 (4.00 in the perfect crystal)", "Ge–Ge 3.73 → 3.54 (4.00 in the perfect crystal)", "Ge–Ge 4.19 → 4.18 (4.00 in the perfect crystal)", "Ge–Ge 4.19 → 4.18 (4.00 in the perfect crystal)", "Ge–Ge 4.32 → 4.27 (4.00 in the perfect crystal)"], "columns": "atom | place at x = 0, in Å from the defect's middle | move to x = 1, in Å | moments at x = 0 and 1, in μB", "nearest_atoms": ["F1 | -0.26 0.41 0.25 | -0.01 0.05 0.01 | 0.03 0.04", "Ge1 | -1.36 1.27 1.36 | -0.02 0.01 0.02 | 0.01 0.01", "Ge2 | 1.38 -1.84 0.79 | 0.10 0.13 0.05 | 0.03 0.23", "Ge3 | -0.79 -1.84 -1.38 | -0.05 0.13 -0.10 | 0.03 0.23", "Ge4 | 1.68 0.94 -1.68 | -0.06 -0.12 0.06 | 0.41 0.35", "Ge5 | 2.88 -0.44 2.37 | 0.09 -0.02 0.08 | 0.00 0.06", "Ge6 | -2.36 -0.44 -2.88 | -0.08 -0.02 -0.09 | 0.00 0.06", "Ge7 | 4.38 -1.80 3.88 | 0.05 0.00 0.06 | 0.00 0.03", "Ge8 | -3.88 -1.80 -4.38 | -0.05 0.00 -0.05 | 0.00 0.03", "Ge9 | 5.85 -0.41 5.34 | 0.03 0.00 0.03 | 0.00 0.02", "Ge10 | -5.34 -0.41 -5.85 | -0.03 0.00 -0.03 | 0.00 0.02"]}, "curves_in_HSE06": {"columns": "x | Q in u½Å | the cell's energy in eV above its own minimum, of v_Ge–F_i(0) | of v_Ge–F_i(-1). Brackets mark a point that the curve leaves out, as one charge's electrons are changing their state there or before it, and a dash one that wasn't obtained.", "points": ["-3.94 | -14.53 | 2.665 | –", "-3.05 | -11.25 | 1.441 | (2.001)", "-2.11 | -7.77 | 0.630 | (1.171)", "-1.10 | -4.08 | 0.160 | 0.546", "0.00 | 0.00 | 0.000 | 0.123", "0.25 | 0.92 | 0.007 | 0.069", "0.50 | 1.84 | 0.028 | 0.031", "0.75 | 2.77 | 0.061 | 0.008", "1.00 | 3.69 | 0.102 | 0.000", "2.06 | 7.61 | (0.269) | 0.146", "3.14 | 11.59 | – | 0.605", "4.25 | 15.69 | – | 1.388", "5.44 | 20.06 | – | 2.673"]}, "host_crystal": {"primitive_cell_Å": ["0.0000 2.8289 -2.8289", "-2.8285 -2.8288 0.0000", "0.0000 2.8289 2.8289"], "supercell_matrix": [[3, 6, 3], [3, 0, 3], [3, 0, -3]], "nearest_image_Å": 17, "means_over_directions_in_HSE06": {"optical_permittivity": 15.36, "static_permittivity": 15.4}, "masses_of_one_band_and_valley_in_HSE06": {"electron": {"density_of_states": 0.21, "harmonic_mean": 0.12}, "hole": {"density_of_states": 0.39, "harmonic_mean": 0.077}}}, "notes_on_the_results": {"notes_with_values_in_HSE06_unless_they_name_another_method": ["v_Ge–F_i(-1) has parallel spins that are shared among several atoms, which a hybrid's single determinant may favour too much.", "In the search for starts v_Ge–F_i(-1) had another spin within 0.1 eV, so its spin is undecided.", "In r²SCAN the level stops moving along the line before it reaches the valence band. An excited state, which an extended curve may follow, or other motions could still take it there, so this doesn't show that holes are captured slowly.", "In r²SCAN the carrier's orbital reaches across much of the cell, so its values may depend on the cell's size."]}, "run_times": ["HSE06 relaxation and search for lower electronic states in our DFT code, 3 runs (216 atoms): 67 to 100 s each on one H200.", "HSE06 in our DFT code: both charges' relaxations, the points of both curves, and the searches for lower electronic states (216 atoms): 792 s on one H100.", "HSE06 relaxation of the perfect supercell, and band edges in the primitive cell, in our DFT code (216 atoms): 19 s on one H200.", "HSE06 electron–phonon couplings with the band edges in our DFT code (216 atoms): 598 s on one H200.", "DD-r²SCAN in our DFT code: both charges' relaxations, the points of both curves, and the searches for lower electronic states (216 atoms): 1,199 s on one H200.", "DD-r²SCAN relaxation of the perfect supercell, and band edges in the primitive cell, in our DFT code (216 atoms): 26 s on one H200.", "HISS in our DFT code: both charges' relaxations, the points of both curves, and the searches for lower electronic states (216 atoms): 859 s on one H200.", "HISS relaxation of the perfect supercell, and band edges in the primitive cell, in our DFT code (216 atoms): 33 s on one H200.", "r²SCAN in our DFT code: both charges' relaxations, the points of both curves, and the searches for lower electronic states (216 atoms): 4,510 s on 32 vCPUs (AMD EPYC).", "r²SCAN relaxation of the perfect supercell, and band edges in the primitive cell, in our DFT code (216 atoms): 81 s on 32 vCPUs (AMD EPYC)."]}